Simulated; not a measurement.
{"formula": "Mo13Cr3", "space_group": "Amm2", "property": "electric field gradients and quadrupole couplings", "method": {"name": "r²SCAN", "program": "dft", "known_error": "In our tests on 74 crystals, none a known magnet or with a U, 83 quadrupole couplings lay typically 10% from the measured ones, but small ones can be far off, and in four salts with nearly degenerate d orbitals Fe's Mössbauer splittings were mostly 1.6 to 3 times too large."}, "notes": ["The gradients are for atoms at rest. Vzz is the tensor's principal value of largest size. A coupling is the size of eQVzz/h, for the isotope's tabulated quadrupole moment Q (Stone, IAEA, INDC(NDS)-0833, 2021). A site's number counts its element's sites in the structure's order.", "The gradients are those of the magnetic state, whose order, uneven filling of the orbitals or slight distortion can give a site a gradient or an asymmetry that the structure's symmetry forbids. Where it makes a site's atoms differ, the largest is given. An NQR line leaves out the hyperfine field of that order, which would split it.", "The remaining notes are on the crystal's structure and ground state.", "r²SCAN puts the magnetic metals Cr, Fe and Co too low in energy beside many of their compounds, so one that has been made can seem unstable, most of all where that element is among its competing phases.", "r²SCAN can give a metal moments that are too large, or that the real one lacks, and can choose the wrong order."], "caution": "Some of these results are doubtful; see the notes after them.", "values": {"sites": {"Mo1": {"Vzz_1e21_V_per_m2": 0.83, "asymmetry": 0.85, "isotope": "95Mo", "quadrupole_coupling_size_MHz": 0.443, "highest_NQR_line_MHz": 0.12}, "Mo2": {"Vzz_1e21_V_per_m2": 2.51, "asymmetry": 0.13, "isotope": "95Mo", "quadrupole_coupling_size_MHz": 1.33, "highest_NQR_line_MHz": 0.398}, "Mo3": {"Vzz_1e21_V_per_m2": null}, "Mo4": {"Vzz_1e21_V_per_m2": 0.98, "asymmetry": 0.05, "isotope": "95Mo", "quadrupole_coupling_size_MHz": 0.524, "highest_NQR_line_MHz": 0.157}, "Mo5": {"Vzz_1e21_V_per_m2": 0.56, "asymmetry": 0.89, "isotope": "95Mo", "quadrupole_coupling_size_MHz": 0.296, "highest_NQR_line_MHz": 0.08}, "Mo6": {"Vzz_1e21_V_per_m2": 2.61, "asymmetry": 0.01, "isotope": "95Mo", "quadrupole_coupling_size_MHz": 1.39, "highest_NQR_line_MHz": 0.416}, "Mo7": {"Vzz_1e21_V_per_m2": 2.26, "asymmetry": 0.24, "isotope": "95Mo", "quadrupole_coupling_size_MHz": 1.2, "highest_NQR_line_MHz": 0.357}, "Cr1": {"Vzz_1e21_V_per_m2": -0.28, "asymmetry": 0.81, "Vzz_axis": "along b", "isotope": "53Cr", "quadrupole_coupling_size_MHz": 1.02, "highest_NQR_line_MHz": 0.56}, "Cr2": {"Vzz_1e21_V_per_m2": 1.37, "asymmetry": 0.18, "Vzz_axis": "at 47° to its shortest bond (to Cr)", "isotope": "53Cr", "quadrupole_coupling_size_MHz": 4.98, "highest_NQR_line_MHz": 2.5}}}, "structure": {"cell": {"a": 6.235, "b": 8.806, "c": 8.809}, "sites": [["Mo", "2a", 0, 0, -0.0013], ["Mo", "2a", 0, 0, 0.4971], ["Mo", "2b", 0.5, 0, 0], ["Mo", "4c", 0.2503, 0, 0.7483], ["Mo", "4d", 0, 0.2477, 0.2478], ["Mo", "4e", 0.5, 0.2486, 0.2485], ["Mo", "8f", 0.2501, 0.2496, 0.4984], ["Cr", "2b", 0.5, 0, 0.495], ["Cr", "4c", 0.2507, 0, 0.2485]], "relaxed_in": "r²SCAN", "starting_structure": "a calculated one from the Alexandria database"}, "ground_state": {"method": "r²SCAN", "program": "dft", "energy_above_hull_meV_per_atom": 88, "magnetic_order": "ferrimagnetic"}, "notes_on_the_results": {"notes": ["In 10²¹ V/m², Vzz comes out as +0.46 (asymmetry 0.71) at Mo3. That isn't given as a value, since it changes much with the k-points.", "At Cr1, a coarser mesh of k-points changes the gradient by 17%.", "By Löwdin's projections, Cr1's d orbitals hold 5.01 electrons, and dxy + dx²−y² − (dxz + dyz)/2 − dz² is −0.01, with z along the axis of Vzz; Cr2's d orbitals hold 5.07 electrons, and dxy + dx²−y² − (dxz + dyz)/2 − dz² is +0.04, with z along the axis of Vzz. These counts move charge from anions to cations, so they compare only between sites with like neighbours, and to about 0.03 electron. A positive imbalance makes Vzz more positive, but uneven p orbitals, which aren't counted, often outweigh it.", "At Mo1, Mo2, Mo4, Mo5, Mo6 and Mo7, a coarser mesh of k-points may change the gradient by up to a quarter, or by 0.04 × 10²¹ V/m² where it is small.", "Where the asymmetry is near 1, Vzz's sign and axis say little."]}, "run_times": {"this_property": ["r²SCAN single point with electric field gradients, 2 runs (16 atoms, spin-polarised): 86 s (360 k-points) and 3.4 min (800 k-points) on 16 vCPUs.", "r²SCAN single point (16 atoms, 360 k-points, spin-polarised): 69 s on 16 vCPUs (AMD EPYC).", "Together these used 95 vCPU-minutes."]}}